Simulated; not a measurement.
{"formula": "Ca2Ir", "space_group": "I4/mcm", "property": "relaxed structure and formation energy", "method": {"name": "r²SCAN", "program": "our DFT code", "known_error": "On alloys and other crystals with few anions or none in our tests, it missed measured formation enthalpies by 0.05 eV per atom and volumes by 1.5% on average. Its competing phases and elements may have used any of our builds. Put on one zero, their energies agreed within 0.13 meV per atom in nine of ten, but about one magnetic run in fifty ended in another state."}, "notes": ["A learned potential took the relaxation's first steps, and DFT finished it. No distortion of lower symmetry was looked for, except any that an order of spins or orbitals brings, so the crystal may be unstable against one.", "The values with spin–orbit coupling rest on a further run, with no atom moved. All the others leave it out. In our tests on six compounds, our DFT code and VASP differed by 0.01 eV per atom on average in the coupling's effect on the formation energy.", "The hull is built from a list of measured and predicted phases of these elements, in the same method. Most of those were relaxed by a learned potential and then loosely by DFT, which in a few left the potential's cell as it was.", "In our tests the cohesive energies of 22 transition metals missed by 0.4 eV per atom on average, and a compound carries its elements' errors in proportion.", "The states at the Fermi level are averaged over about 0.1 eV.", "The formation energy is relative to fcc Ca and fcc Ir."], "structure": {"cell": {"a": 6.996, "c": 6.167}, "sites": [["Ca", "8h", 0.187, 0.687, 0], ["Ir", "4a", 0, 0, 0.25]], "relaxed_in": "r²SCAN", "before_relaxation": {"source": "a calculated one from the Alexandria database", "space_group": "I4/mcm", "cell": {"a": 7.048, "c": 6.154}, "sites": [["Ca", "8h", 0.1838, 0.6838, 0], ["Ir", "4a", 0, 0, 0.25]]}}, "values": {"formation_energy_eV_per_atom": -0.319, "energy_above_hull_meV_per_atom": 53, "cohesive_energy_eV_per_atom": 4.08, "band_gap_eV": 0.0, "states_at_fermi_level_per_eV_per_atom": 0.53, "unenhanced_sommerfeld_coefficient_mJ_per_K2_per_mol_of_atoms": 1.24, "density_g_per_cm3": 5.99, "volume_Å3_per_atom": 25.15, "magnetic_order": "none", "formation_energy_with_spin_orbit_eV_per_atom": -0.294, "band_gap_with_spin_orbit_eV": 0.0, "states_at_fermi_level_with_spin_orbit_per_eV_per_atom": 0.6, "dimensions_of_bonding": 3, "is_polar": false, "nearest_neighbours_Å": {"Ca–Ir": 2.98}, "neighbours": {"Ca": "4 Ir at 2.98 Å and 7 Ca (2 at 3.33, 4 at 3.61 and 1 at 3.70 Å)", "Ir": "8 Ca at 2.98 Å and 2 Ir at 3.08 Å"}, "lowest_mixture_of_other_formulas": [{"formula": "Ca5Ir2", "space_group": "C2/c", "share_of_atoms": 0.875, "formation_energy_eV_per_atom": -0.347, "structure_is_from": "Alexandria"}, {"formula": "CaIr2", "space_group": "P6_3/mmc", "share_of_atoms": 0.125, "formation_energy_eV_per_atom": -0.545, "structure_is_by_analogy": true}], "energy_above_that_mixture_meV_per_atom": 53}, "notes_on_the_results": {"notes": ["Another structure of this formula, one built by analogy in space group Fm-3m, lies 87 meV per atom above the crystal.", "The relaxed crystal is itself among the listed phases, one from Alexandria.", "No lower state came from starting with parallel or opposed spins. The first, coarse run had moments, which died in the relaxation."]}, "run_times": {"relaxation_and_ground_state": ["The learned potential PET-MAD, first guess at the structure, which DFT may not use (6 atoms): 9 s on 4 vCPUs (AMD EPYC).", "Our DFT code, r²SCAN single point, 10 runs: from 6 s (6 atoms, 6×6×6 k-mesh, light settings) to 15 s (12 atoms, 108 k-points, spin-polarised, light settings) on 4 vCPUs (AMD EPYC), summing to 1.9 min.", "Our DFT code, r²SCAN single point (12 atoms, 108 k-points, spin-polarised, light settings): 14 s on 16 vCPUs (AMD EPYC).", "Our DFT code, r²SCAN relaxation, 2 runs (6 atoms, 256 k-points, spin-polarised, 7 steps): 22 s each on 16 vCPUs (AMD EPYC).", "Our DFT code, r²SCAN single point with band energies (6 atoms, 7×7×7 k-mesh, bands at 146 k-points): 22 s on 4 vCPUs (AMD EPYC).", "Our DFT code, r²SCAN single point with density of states (6 atoms, 5×5×5 k-mesh, 10×10×10 k-mesh for the density of states): 14 s on 4 vCPUs (AMD EPYC).", "Our DFT code, r²SCAN+SOC single point with density of states (6 atoms, 5×5×5 k-mesh, 10×10×10 k-mesh for the density of states): 19 s on 16 vCPUs (AMD EPYC).", "Together these used 31 vCPU-minutes."]}}